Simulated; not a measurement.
{"material": "amorphous SiO₂/largely crystalline HfO₂ with an oxide layer of 75% Ga and 25% Y", "family": "dipole layers between amorphous silica and largely crystalline hafnia", "design": {"dopant": "Ga", "codopant": "Y", "share": 25}, "added_cations_1e14_per_cm2": {"Ga": 5.44, "Y": 1.81}, "method": "Learned potentials made this structure. NEP89 quenched the two films, and PET-MAD relaxed them, and then, with every mass set to 25 u, melted the middle of the stack at 5000 K, held it at 3200 K for 4.5 ps, cooled it to 1400 K in 9 ps and then to 100 K, and relaxed it. r²SCAN at 500 eV (PAW, Γ point, dipole correction) then relaxed it for up to 12 steps, towards 0.12 eV/Å. Atoms tagged 0 stayed where the potentials put them, and those tagged 2 moved as one body. The undoped stacks' and crystalline oxides' values were calculated beforehand in the DFT code, with the same PAW files. A threshold shift is the vacuum step of a blank, which is the same stack with a layer of HfO₂, less this stack's.", "check_against_measurements": "This method missed its check: for six elements, differences between mean shifts were 0.32 V off, where 0.25 was allowed and predicting no change gives 0.44. That supports a large change's direction, and not its size. The other quantities are unchecked. No measured shift was compared for Ga. Measured with Y alone, in other stacks: −0.14 V for 0.1 nm of its oxide, and −0.22 V for 0.7 nm (Zheng et al., IEEE Transactions on Electron Devices, 2022).", "limits": "There is no silicon channel, gate metal or fixed charge, and the layer was put at the interface by hand. The potentials have no explicit long-range electrostatics. PET-MAD's energies favour large dipoles more than r²SCAN's do, so it probably exaggerates differences between layers. The slab's free faces can set its gap. The melt's height is fixed by an assumed volume for each oxide, which the added thickness mostly repeats.", "note": "This is one small glass. Its step scatters from glass to glass by 0.6 to 1.2 V, depending on the layer, so only the mean of many is a prediction. A state's shares are as the DFT code divides it among the atoms, and another division would give other shares.", "zero_of_the_shifts": "The blank only adds HfO₂ to HfO₂, which should shift nothing, yet its vacuum step lies 0.26 ± 0.05 V from that of the stack with no layer, for an unknown cause. So the zero of these shifts is unsure by about that much, and those from the blank were mostly more negative than the measured ones. This layer's mean shift is negative from the blank and positive from the stack with no layer, so the calculation doesn't show which way it moves a threshold.", "threshold_shift_of_all_cells_V": {"mean": -0.03, "standard_error": 0.063, "cells": 128, "mean_from_the_stack_with_no_layer": 0.234}, "r2SCAN": {"vacuum_step_hafnia_less_silica_eV": -1.344, "slab_gap_eV": 4.102, "highest_filled_state_shares": {"O": 0.95, "Si": 0.0, "Hf": 0.04, "Ga": 0.0, "Y": 0.0}, "lowest_empty_state_shares": {"O": 0.55, "Si": 0.06, "Hf": 0.2, "Ga": 0.18, "Y": 0.01}, "threshold_shift_V": -0.149, "largest_force_left_eV_per_angstrom": 0.047, "dopants": {"Ga": {"effective_coordination_number": 3.93, "oxygen_bond_angstrom": 1.864, "share_of_its_oxygens_on_Si": 0.36, "share_of_its_oxygens_on_Hf": 0.59}, "Y": {"effective_coordination_number": 5.54, "oxygen_bond_angstrom": 2.298, "share_of_its_oxygens_on_Si": 0.42, "share_of_its_oxygens_on_Hf": 0.5}}, "Si_O_Si_bridges": 42, "oxygens_on_one_Si": 12, "O_O_bonds": 0}, "HSE06_on_that_structure": {"vacuum_step_hafnia_less_silica_eV": -1.476, "slab_gap_eV": 5.135}, "structure_from_the_learned_potentials": {"cell_angstrom": [10.5, 10.5, 29.0], "elements": "O Si Si O O Si Si O O Si O O Si O O O O O Si O O O O O O O O O Si O O Si O O O Si Si O O O Si O O O Si O O Si O O Si Si Si O Si O O O O Si O O Si Si Si O Si Si O O O O Hf Hf O Hf Hf O O O Hf Hf O O O O O O O O O O Hf O O O Hf Hf Hf O O O O O O Hf O Hf O O O O O O O O O Hf Hf Hf O O O Hf O O O Hf O O Hf Hf Hf O O Hf O O Hf O O Hf O Hf O Ga Ga O O O O O Ga O Ga Ga O O O Y O Y O Ga", "tags": "10001011111010010011000010101010111011110000100001011100011010100010011012111211221212221212222112122111222112121122222121111112121121222211112211111111111111111111", "positions_angstrom": [[0.029, 10.492, 10.143], [2.773, 7.508, 6.205], [5.548, 6.995, 7.009], [3.584, 1.217, 7.95], [2.483, 1.328, 10.237], [3.217, 6.475, 8.716], [0.03, 4.74, 10.643], [2.966, 2.644, 12.44], [4.572, 10.163, 10.108], [9.279, 7.923, 15.144], [8.279, 2.53, 9.316], [2.497, 7.604, 7.805], [1.828, 2.168, 11.453], [8.548, 8.969, 6.047], [0.393, 4.509, 6.784], [1.16, 8.813, 11.999], [6.854, 7.806, 7.521], [10.115, 5.268, 9.147], [3.915, 1.08, 9.533], [5.365, 8.053, 11.903], [9.142, 8.653, 8.618], [6.147, 5.694, 6.248], [2.276, 0.732, 5.818], [8.913, 0.657, 7.584], [0.656, 6.065, 11.411], [10.33, 0.14, 5.44], [0.857, 1.076, 12.277], [8.212, 4.478, 7.491], [0.175, 10.222, 11.733], [4.796, 1.503, 5.668], [1.021, 3.456, 10.803], [2.027, 4.667, 6.738], [2.876, 6.978, 10.36], [9.109, 10.069, 12.176], [4.976, 2.224, 9.956], [0.05, 9.358, 9.038], [5.323, 3.793, 9.713], [2.649, 9.836, 15.108], [6.457, 10.288, 12.142], [3.882, 10.119, 12.635], [6.69, 4.342, 6.948], [7.545, 0.778, 5.324], [4.416, 7.71, 6.053], [2.776, 3.269, 6.328], [7.817, 0.365, 11.516], [5.593, 3.934, 8.091], [2.401, 5.958, 5.77], [9.656, 5.201, 7.599], [9.346, 6.672, 6.988], [7.958, 1.952, 11.819], [8.824, 0.057, 6.052], [2.44, 5.716, 14.65], [1.374, 7.444, 10.94], [0.715, 8.04, 9.646], [1.202, 10.078, 6.145], [2.55, 5.073, 8.226], [4.798, 6.534, 8.37], [9.137, 4.243, 11.3], [4.262, 4.796, 10.346], [6.364, 1.635, 6.081], [6.66, 4.058, 10.632], [6.475, 1.238, 7.663], [8.018, 3.205, 10.783], [3.366, 1.736, 6.435], [7.773, 1.135, 8.646], [0.888, 9.844, 7.736], [5.025, 9.653, 11.61], [8.456, 7.984, 7.313], [6.737, 3.186, 5.836], [3.565, 4.701, 14.008], [7.63, 0.131, 9.907], [1.851, 8.677, 5.552], [4.642, 3.559, 19.364], [4.498, 2.304, 23.25], [6.008, 4.006, 15.647], [7.956, 3.669, 19.518], [9.812, 6.147, 18.186], [2.747, 1.156, 23.674], [1.725, 1.833, 18.935], [6.602, 6.823, 16.37], [2.745, 10.221, 22.147], [6.25, 10.22, 22.145], [1.0, 5.04, 14.633], [4.498, 3.557, 21.668], [1.188, 7.014, 18.67], [6.25, 8.847, 23.615], [9.748, 8.846, 23.626], [8.009, 8.809, 21.664], [8.179, 7.236, 14.074], [2.745, 6.408, 23.676], [6.243, 10.129, 20.115], [4.498, 0.832, 21.86], [9.745, 4.966, 22.151], [7.997, 6.085, 21.856], [6.249, 1.155, 23.673], [6.463, 7.809, 18.99], [7.951, 9.073, 19.606], [4.497, 7.554, 23.247], [2.838, 5.966, 18.086], [0.989, 8.808, 21.664], [8.0, 3.559, 21.667], [4.991, 9.955, 17.552], [8.842, 4.213, 15.316], [3.805, 7.448, 18.764], [0.997, 0.836, 21.858], [2.744, 4.968, 22.154], [4.496, 6.082, 21.861], [0.836, 3.362, 19.512], [1.862, 2.598, 15.367], [6.249, 3.596, 23.622], [2.735, 9.762, 19.939], [8.0, 0.835, 21.855], [9.406, 7.709, 19.298], [8.132, 10.287, 18.033], [0.996, 3.557, 21.671], [2.743, 8.848, 23.615], [6.247, 6.407, 23.674], [8.0, 2.302, 23.249], [6.247, 4.969, 22.15], [5.658, 2.373, 16.581], [4.498, 8.807, 21.664], [5.722, 9.142, 14.706], [0.67, 4.512, 17.684], [6.791, 9.698, 16.49], [9.481, 2.328, 19.198], [3.989, 2.452, 17.768], [9.749, 4.824, 19.996], [7.999, 7.554, 23.246], [9.79, 10.104, 20.075], [9.743, 3.594, 23.625], [0.13, 3.644, 15.856], [0.895, 8.899, 19.465], [0.994, 7.556, 23.248], [2.714, 4.524, 19.745], [9.744, 6.403, 23.676], [9.748, 10.216, 22.149], [9.747, 1.151, 23.676], [0.995, 6.083, 21.86], [4.621, 9.132, 19.32], [4.362, 1.608, 15.003], [2.671, 7.001, 13.567], [7.254, 5.428, 15.116], [2.747, 3.597, 23.626], [0.996, 2.302, 23.253], [0.683, 10.008, 17.853], [9.736, 0.769, 18.091], [6.439, 7.857, 13.565], [0.153, 8.277, 14.433], [4.777, 5.099, 18.093], [6.233, 4.678, 20.127], [6.448, 2.692, 18.535], [9.521, 6.838, 16.354], [4.291, 10.333, 14.405], [10.409, 1.808, 16.702], [3.208, 2.871, 14.201], [6.294, 6.215, 18.071], [6.032, 6.038, 13.532], [6.866, 1.008, 15.923], [2.797, 6.224, 16.134], [2.159, 1.038, 16.946], [8.512, 9.216, 15.651], [4.327, 5.929, 12.177], [7.941, 5.202, 18.171], [1.845, 8.593, 14.084]]}, "structure_after_r2SCAN": {"cell_angstrom": [10.5, 10.5, 29.0], "elements": "O Si Si O O Si Si O O Si O O Si O O O O O Si O O O O O O O O O Si O O Si O O O Si Si O O O Si O O O Si O O Si O O Si Si Si O Si O O O O Si O O Si Si Si O Si Si O O O O Hf Hf O Hf Hf O O O Hf Hf O O O O O O O O O O Hf O O O Hf Hf Hf O O O O O O Hf O Hf O O O O O O O O O Hf Hf Hf O O O Hf O O O Hf O O Hf Hf Hf O O Hf O O Hf O O Hf O Hf O Ga Ga O O O O O Ga O Ga Ga O O O Y O Y O Ga", "tags": "10001011111010010011000010101010111011110000100001011100011010100010011012111211221212221212222112122111222112121122222121111112121121222211112211111111111111111111", "positions_angstrom": [[-0.039, 10.543, 10.088], [2.773, 7.508, 6.205], [5.548, 6.995, 7.009], [3.584, 1.217, 7.95], [2.44, 1.365, 10.198], [3.217, 6.475, 8.716], [-0.032, 4.766, 10.645], [2.899, 2.804, 12.344], [4.498, 10.158, 10.055], [8.896, 7.967, 14.95], [8.272, 2.526, 9.326], [2.497, 7.604, 7.805], [1.776, 2.232, 11.382], [8.548, 8.969, 6.047], [0.393, 4.509, 6.784], [1.021, 8.918, 11.992], [6.854, 7.806, 7.521], [10.115, 5.268, 9.147], [3.882, 1.094, 9.528], [5.071, 8.09, 11.912], [9.142, 8.653, 8.618], [6.147, 5.694, 6.248], [2.276, 0.732, 5.818], [8.913, 0.657, 7.584], [0.575, 6.094, 11.408], [10.33, 0.14, 5.44], [0.789, 1.172, 12.213], [8.212, 4.478, 7.491], [0.076, 10.327, 11.682], [4.796, 1.503, 5.668], [0.965, 3.492, 10.722], [2.027, 4.667, 6.738], [2.819, 6.974, 10.353], [9.031, 10.168, 12.156], [4.948, 2.226, 9.968], [0.05, 9.358, 9.038], [5.292, 3.792, 9.695], [2.295, 9.968, 14.969], [6.358, 10.24, 12.104], [3.746, 10.338, 12.52], [6.69, 4.342, 6.948], [7.545, 0.778, 5.324], [4.416, 7.71, 6.053], [2.776, 3.269, 6.328], [7.699, 0.383, 11.507], [5.593, 3.934, 8.091], [2.401, 5.958, 5.77], [9.656, 5.201, 7.599], [9.346, 6.672, 6.988], [7.792, 1.975, 11.81], [8.824, 0.057, 6.052], [2.077, 5.916, 14.427], [1.337, 7.472, 11.006], [0.73, 8.078, 9.685], [1.202, 10.078, 6.145], [2.55, 5.073, 8.226], [4.798, 6.534, 8.37], [9.089, 4.239, 11.306], [4.198, 4.796, 10.26], [6.364, 1.635, 6.081], [6.622, 4.091, 10.595], [6.475, 1.238, 7.663], [7.96, 3.217, 10.778], [3.366, 1.736, 6.435], [7.773, 1.135, 8.646], [0.888, 9.844, 7.736], [4.882, 9.701, 11.59], [8.456, 7.984, 7.313], [6.737, 3.186, 5.836], [3.26, 4.884, 13.967], [7.572, 0.135, 9.895], [1.851, 8.677, 5.552], [4.155, 3.91, 19.097], [3.996, 2.654, 22.972], [5.751, 3.986, 15.651], [7.452, 3.986, 19.264], [9.369, 6.412, 17.986], [2.245, 1.505, 23.396], [1.292, 2.144, 18.745], [6.148, 6.992, 15.95], [2.243, 10.571, 21.869], [5.748, 10.57, 21.867], [0.65, 5.239, 14.351], [3.996, 3.906, 21.391], [0.723, 7.346, 18.419], [5.748, 9.197, 23.337], [9.246, 9.196, 23.349], [7.507, 9.158, 21.386], [7.866, 7.374, 13.809], [2.244, 6.758, 23.398], [5.748, 10.407, 19.838], [3.996, 1.182, 21.582], [9.243, 5.316, 21.873], [7.495, 6.434, 21.578], [5.747, 1.505, 23.396], [6.067, 8.326, 18.283], [7.494, 9.434, 19.323], [3.995, 7.904, 22.969], [2.38, 6.326, 17.833], [0.488, 9.158, 21.386], [7.498, 3.908, 21.389], [4.434, 10.482, 17.293], [8.507, 4.206, 14.873], [3.382, 7.831, 18.438], [0.495, 1.185, 21.58], [2.242, 5.317, 21.876], [3.994, 6.432, 21.583], [0.371, 3.666, 19.248], [1.464, 2.811, 15.154], [5.747, 3.946, 23.344], [2.233, 10.115, 19.652], [7.498, 1.185, 21.577], [8.915, 8.044, 18.977], [7.663, 10.672, 17.799], [0.494, 3.907, 21.393], [2.241, 9.197, 23.337], [5.745, 6.756, 23.396], [7.498, 2.652, 22.971], [5.745, 5.318, 21.873], [5.273, 2.312, 16.514], [3.997, 9.157, 21.386], [5.278, 9.16, 14.621], [0.252, 4.821, 17.452], [6.36, 9.682, 16.336], [9.007, 2.671, 18.959], [3.532, 2.769, 17.569], [9.251, 5.169, 19.721], [7.497, 7.904, 22.969], [9.304, 10.448, 19.799], [9.241, 3.944, 23.347], [-0.229, 3.894, 15.603], [0.401, 9.219, 19.199], [0.492, 7.905, 22.97], [2.243, 4.897, 19.485], [9.242, 6.752, 23.398], [9.246, 10.566, 21.871], [9.245, 1.501, 23.398], [0.493, 6.433, 21.582], [4.09, 9.556, 19.01], [3.909, 1.728, 14.966], [2.339, 7.143, 13.296], [6.93, 5.39, 14.971], [2.245, 3.947, 23.348], [0.495, 2.651, 22.975], [0.228, 10.312, 17.599], [9.286, 1.096, 17.851], [6.086, 7.843, 13.555], [-0.183, 8.388, 14.383], [4.301, 5.454, 17.812], [5.756, 5.06, 19.842], [5.968, 2.896, 18.442], [9.062, 6.746, 16.046], [3.954, 10.47, 14.32], [10.017, 2.112, 16.516], [2.912, 3.053, 14.116], [5.822, 6.537, 17.679], [5.805, 5.966, 13.374], [6.394, 0.976, 15.643], [2.321, 6.579, 15.875], [1.788, 1.295, 16.758], [8.12, 9.178, 15.648], [4.115, 5.911, 12.075], [7.447, 5.483, 17.853], [1.504, 8.698, 13.994]]}, "run_times": ["melt and quench of 2 cells with the learned potential PET-MAD, 64 runs (164 atoms): 2,656 to 9,174 s each on 4 vCPUs (AMD EPYC, Intel Xeon).", "r²SCAN relaxation, 128 runs (164 atoms): 116 to 869 s each on 16 vCPUs (AMD EPYC, Intel Xeon).", "HSE06 single point, 4 runs (164 atoms): 796 to 1,583 s each on 16 vCPUs (Intel Xeon)."]}